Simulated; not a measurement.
{"formula": "La3Pd4Pt2Si6", "space_group": "P4mm", "property": "relaxed structure and formation energy", "method": {"name": "r²SCAN", "program": "dft", "known_error": "On alloys and other crystals with few anions or none in our tests, it missed measured formation enthalpies by 0.05 eV per atom and volumes by 1.5% on average. Its competing phases and elements may have used any of our builds. Put on one zero, their energies agreed within 0.13 meV per atom in nine of ten, but about one magnetic run in fifty ended in another state."}, "notes": ["A learned potential took the relaxation's first steps, and DFT finished it. No distortion of lower symmetry was looked for, except any that an order of spins or orbitals brings, so the crystal may be unstable against one.", "The values with spin–orbit coupling rest on a further run, with no atom moved. All the others leave it out.", "The hull is built from a list of measured and predicted phases of these elements, in the same method. Most of those were relaxed by a learned potential and then loosely by DFT, which in a few left the potential's cell as it was.", "In our tests the cohesive energies of 22 transition metals missed by 0.4 eV per atom on average, and a compound carries its elements' errors in proportion.", "The states at the Fermi level are averaged over about 0.1 eV.", "A label such as La1 counts that element's sites, in the structure's order.", "The formation energy is relative to double hcp La, fcc Pd (ferromagnetic in r²SCAN, unlike the real metal; the moments lower that metal by about 10 meV per Pd atom), fcc Pt and diamond Si.", "Our list of phases has no other structure of this formula, so none was compared."], "structure": {"cell": {"a": 4.304, "c": 29.699}, "sites": [["La", "1a", 0, 0, 0], ["La", "1a", 0, 0, 0.3325], ["La", "1a", 0, 0, 0.6662], ["La", "1b", 0.5, 0.5, 0.1632], ["La", "1b", 0.5, 0.5, 0.4961], ["La", "1b", 0.5, 0.5, 0.8297], ["Pd", "1a", 0, 0, 0.4544], ["Pd", "1a", 0, 0, 0.7881], ["Pd", "2c", 0.5, 0, 0.2479], ["Pd", "2c", 0.5, 0, 0.5816], ["Pd", "2c", 0.5, 0, 0.9152], ["Pt", "1a", 0, 0, 0.1214], ["Pt", "1b", 0.5, 0.5, 0.0417], ["Pt", "1b", 0.5, 0.5, 0.3743], ["Pt", "1b", 0.5, 0.5, 0.7079], ["Si", "1a", 0, 0, 0.205], ["Si", "1a", 0, 0, 0.539], ["Si", "1a", 0, 0, 0.8727], ["Si", "1b", 0.5, 0.5, 0.2909], ["Si", "1b", 0.5, 0.5, 0.6245], ["Si", "1b", 0.5, 0.5, 0.9581], ["Si", "2c", 0.5, 0, 0.0816], ["Si", "2c", 0.5, 0, 0.4144], ["Si", "2c", 0.5, 0, 0.7481]], "relaxed_in": "r²SCAN", "before_relaxation": {"source": "a guess, made by putting other elements into another crystal's structure, and relaxing or resizing it with learned potentials", "space_group": "P4mm", "cell": {"a": 4.307, "c": 29.608}, "sites": [["La", "1a", 0, 0, 0], ["La", "1a", 0, 0, 0.3327], ["La", "1a", 0, 0, 0.6663], ["La", "1b", 0.5, 0.5, 0.1648], ["La", "1b", 0.5, 0.5, 0.4971], ["La", "1b", 0.5, 0.5, 0.8306], ["Pd", "1a", 0, 0, 0.4555], ["Pd", "1a", 0, 0, 0.7891], ["Pd", "2c", 0.5, 0, 0.2488], ["Pd", "2c", 0.5, 0, 0.5821], ["Pd", "2c", 0.5, 0, 0.9157], ["Pt", "1a", 0, 0, 0.1221], ["Pt", "1b", 0.5, 0.5, 0.0425], ["Pt", "1b", 0.5, 0.5, 0.3753], ["Pt", "1b", 0.5, 0.5, 0.7087], ["Si", "1a", 0, 0, 0.2056], ["Si", "1a", 0, 0, 0.5398], ["Si", "1a", 0, 0, 0.8734], ["Si", "1b", 0.5, 0.5, 0.2922], ["Si", "1b", 0.5, 0.5, 0.6254], ["Si", "1b", 0.5, 0.5, 0.959], ["Si", "2c", 0.5, 0, 0.0823], ["Si", "2c", 0.5, 0, 0.4152], ["Si", "2c", 0.5, 0, 0.7487]]}}, "values": {"formation_energy_eV_per_atom": -1.047, "energy_above_hull_meV_per_atom": 9, "cohesive_energy_eV_per_atom": 5.55, "band_gap_eV": 0.0, "states_at_fermi_level_per_eV_per_atom": 0.49, "unenhanced_sommerfeld_coefficient_mJ_per_K2_per_mol_of_atoms": 1.16, "density_g_per_cm3": 8.46, "volume_Å3_per_atom": 18.34, "magnetic_order": "none", "formation_energy_with_spin_orbit_eV_per_atom": -1.046, "band_gap_with_spin_orbit_eV": 0.0, "states_at_fermi_level_with_spin_orbit_per_eV_per_atom": 0.49, "dimensions_of_bonding": 3, "is_polar": true, "nearest_neighbours_Å": {"Pd–Si": 2.46, "Pt–Si": 2.46, "La–Si": 3.24}, "neighbours": {"La1, La2, La3 and La4": "8 Si at 3.24 to 3.29 Å, 4 Pt at 3.29 Å and 4 Pd at 3.31 Å [1 more Si at 3.78 to 3.79 Å]", "La5 and La6": "8 Si at 3.24 to 3.30 Å and 8 Pd at 3.28 to 3.33 Å [1 more Si at 3.81 Å]", "Pd1 and Pd2": "5 Si at 2.46 to 2.51 Å and 4 La at 3.28 to 3.29 Å", "Pd3, Pd4 and Pd5": "4 Si at 2.50 Å, 4 Pd at 3.04 Å and 4 La at 3.31 to 3.33 Å", "Pt1, Pt2, Pt3 and Pt4": "5 Si at 2.46 to 2.48 Å and 4 La at 3.29 Å", "Si1, Si4, Si5 and Si6": "1 Pt at 2.48 Å, 4 Pd at 2.50 Å and 4 La at 3.28 to 3.29 Å [1 more La at 3.79 to 3.81 Å]", "Si2 and Si3": "5 Pd at 2.50 to 2.51 Å and 4 La at 3.30 Å [1 more La at 3.78 Å]", "Si7": "4 Pt at 2.46 Å, 4 Si at 3.04 Å and 4 La at 3.24 Å", "Si8 and Si9": "2 Pd at 2.46 Å, 2 Pt at 2.46 Å, 4 Si at 3.04 Å and 4 La at 3.24 to 3.25 Å"}, "shortest_distances_of_other_pairs_Å": {"Pt–Pt": 3.86, "Pd–Pt": 3.86}, "lowest_mixture_of_other_formulas": [{"formula": "LaPdPtSi2", "space_group": "P4/nmm", "share_of_atoms": 0.667, "formation_energy_eV_per_atom": -1.105, "structure_is_by_analogy": true}, {"formula": "LaPd2Si2", "space_group": "I4/mmm", "share_of_atoms": 0.333, "formation_energy_eV_per_atom": -0.958, "structure_is_from": "the Materials Project"}], "energy_above_that_mixture_meV_per_atom": 9}, "notes_on_the_results": {"notes": ["The relaxed crystal is itself among the listed phases, one built by analogy with a form of La₃Pd₄Pt₂Ge₆.", "No lower state came from starting with parallel or opposed spins."]}, "run_times": {"relaxation_and_ground_state": ["The learned potential PET-MAD, first guess at the structure, which DFT may not use (30 atoms): 9 s on 4 vCPUs (AMD EPYC).", "r²SCAN single point, 2 runs (30 atoms): 38 s (32 k-points, spin-polarised) and 79 s (64 k-points, light settings) on 4 vCPUs.", "r²SCAN single point, 13 runs: from 30 s (30 atoms, 128 k-points, light settings) to 82 s (60 atoms, 64 k-points, spin-polarised, light settings) on 16 vCPUs (Intel Xeon), summing to 11 min.", "r²SCAN relaxation (30 atoms, 72 k-points, 5 steps): 29 s on 16 vCPUs (Intel Xeon).", "r²SCAN single point with band energies (30 atoms, 98 k-points, bands at 75 k-points): 82 s on 16 vCPUs (Intel Xeon).", "r²SCAN single point with density of states (30 atoms, 49 k-points, 392-point k-mesh for the density of states): 49 s on 16 vCPUs (Intel Xeon).", "r²SCAN+SOC single point with density of states (30 atoms, 49 k-points, 392-point k-mesh for the density of states): 3.3 min on 16 vCPUs (Intel Xeon).", "Together these used 4.7 vCPU-hours."]}}